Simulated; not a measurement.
{"formula": "RbHf2(PO4)3", "space_group": "R-3c", "property": "electric field gradients and quadrupole couplings", "method": {"name": "r²SCAN", "program": "dft", "known_error": "In our tests on 74 crystals, 83 quadrupole couplings of various elements lay typically 10% from the measured ones, and within 25% four times in five, though small ones can be far off."}, "notes": ["The gradients are for atoms at rest. Vzz is the tensor's principal value of largest size. A coupling is the size of eQVzz/h, for the isotope's tabulated quadrupole moment Q (Stone, IAEA, INDC(NDS)-0833, 2021). A site's number counts its element's sites in the structure's order.", "Spin–orbit coupling is left out, which can move the gradients at and beside Hf. In our tests it moved some heavy elements' by next to nothing, and Bi's in Bi₂Se₃ by over half.", "The remaining notes are on the crystal's structure and ground state.", "The gap in r²SCAN is typically 20 to 30% too narrow, by our tests."], "caution": "Some of these results are doubtful; see the notes after them.", "structure": {"cell": {"a": 8.658, "c": 24.414}, "sites": [["Rb", "6b", 0, 0, 0], ["Hf", "12c", 0, 0, 0.1513], ["P", "18e", 0.2847, 0, 0.25], ["O", "36f", 0.0262, 0.2011, 0.9001], ["O", "36f", 0.0562, 0.2145, 0.2008]], "relaxed_in": "r²SCAN", "starting_structure": "a calculated one from the Materials Cloud three-dimensional crystals database, as copied in the data set Massive Atomic Diversity"}, "values": {"sites": {"Rb": {"Vzz_1e21_V_per_m2": -6.72, "asymmetry": 0.0, "Vzz_axis": "along c", "isotope": "87Rb", "quadrupole_coupling_size_MHz": 21.7, "highest_NQR_line_MHz": 10.8}, "Hf": {"Vzz_1e21_V_per_m2": -5.69, "asymmetry": 0.0, "isotope": "177Hf", "quadrupole_coupling_size_MHz": 464, "highest_NQR_line_MHz": 99.4}, "P": {"Vzz_1e21_V_per_m2": -0.57, "asymmetry": 0.83}, "O1": {"Vzz_1e21_V_per_m2": 9.56, "asymmetry": 0.07, "isotope": "17O", "quadrupole_coupling_size_MHz": 5.92, "highest_NQR_line_MHz": 1.77}, "O2": {"Vzz_1e21_V_per_m2": 9.28, "asymmetry": 0.07, "isotope": "17O", "quadrupole_coupling_size_MHz": 5.75, "highest_NQR_line_MHz": 1.72}}}, "ground_state": {"method": "r²SCAN", "program": "dft", "energy_above_hull_meV_per_atom": 0, "magnetic_order": "none"}, "notes_on_the_results": {"notes": ["Where the asymmetry is near 1, Vzz's sign and axis say little."]}, "run_times": {"this_property": ["r²SCAN single point with electric field gradients (36 atoms, 108 k-points): 11 s on 16 vCPUs (AMD EPYC)."]}}